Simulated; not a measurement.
{"material": "AuGa₂ on InGaAs₂(001)", "family": "semiconductors under one contact", "design": {"semiconductor": "InGaAs2", "face": "(001)", "contact": "AuGa2"}, "name": "AuGa₂ on InGaAs₂(001)", "semiconductor": "InGaAs2", "semiconductor_face": "(001)", "contact": "AuGa2", "contact_structure": "fluorite type", "contact_space_group": "Fm-3m", "spin": "none, so any magnetic order is left out", "terminating_element": null, "segregated_element": null, "method": "Periodic cells of alternating semiconductor and contact, each with two interfaces and its own orientation of the contact, which takes the strain. The learned potential PET-MAD chose each cell's endings and arrangement. Our DFT code then relaxed all but the semiconductor's middle in r²SCAN (PAW, 480 eV). A barrier joins r²SCAN's Fermi level to the bulk's HSE06 band edges through the electrostatic potential in that middle, with spin–orbit coupling in the valence edge. It and the interface energy are means of the cell's two interfaces. The interface energy is against the bulk semiconductor and the strained contact, whose strain energy is the learned potential's, at the chemical potentials given, which are in the middle of any range that is left free, and against the pure element for any added atoms. That with no reservoir has each cell at the potentials that favour it least, of those that the two crystals allow with the difference between the two mixed elements held as given. A relaxation has settled once its forces are under 0.12 eV/Å and the next step promises under 0.03 eV, or once they are under 0.35 eV/Å and two steps have gained under 0.03 eV.", "check_against_measurements": {"summary": "The calculated electron barriers were compared with 84 published values, for cleanly laid metals and a few silicides on 16 semiconductors, and their difference between two semiconductors under one contact was 0.42 eV off (root mean square), or 0.38 eV without two partly finished cases. Diamond, SiC, GaN and ZnO were then set aside, as their barriers had been 0.6 to 1.2 eV off in separate checks of changing the contact, and on the other eleven it was 0.30 eV off, against 0.58 eV for predicting none, with barriers that were 0.16 eV too low on average, and nearly 0.4 eV on ZnS, ZnTe and CdTe. The difference between two contacts on one III–V crystal was worse than predicting none, and so was that between two nitrides or other such compounds on Si or Ge. On Ge, counting a later comparison, six of the seven contacts that were calculated under 0.35 eV measure 0.49 to 0.60. The ordered alloys, InAs, GaSb, AlSb, AlP, BP, BAs, BeTe, CdSe, the polar faces of CdS, compound contacts on any of these but Si and Ge, hole barriers, interface energies and the effect of changing the face are unchecked.", "properties": {"electron barrier": {"bar": "missed, with an error in a change of 0.42 eV, against a bar of 0.40 and 1.50 for predicting no change, once two partly finished cases are counted", "least_change_taken_as_resolved": "0.45 eV"}}, "failed": {"a barrier's change between two contacts on one III–V crystal": "an error in a change of 0.22 eV, against a bar of 0.40 and 0.17 for predicting no change", "a barrier's change between two nitrides or other such compounds on Si or Ge": "an error in a change of 0.36 eV, against a bar of 0.40 and 0.26 for predicting no change"}}, "notes": ["arsenic's chemical potential is against its layers as r²SCAN relaxed them, which lie much further apart than in grey arsenic", "every interface is clean and at 0 K; the search lets the outer 3 to 4 Å of each crystal mix, which for a reactive metal can take up most or all of the contact, as that may be only 11 Å thick", "the search is short and can miss the lowest arrangement, and the barriers have no image lowering or band bending", "the k-mesh is shifted to leave out the zone's centre, so states at a band's very edge aren't sampled; a negative barrier means that the Fermi level lies in the band, and its size is rough", "VASP supplied the band edges' small steps from the k-mesh to the true extrema, and the spin–orbit shift", "the two mixed elements' chemical potentials differ as the energies of formation of InAs and GaAs do, or as nearly as the contact allows", "InGaAs₂ is an ordered crystal, which stands for the alloy with equal parts"], "caution": "Some of these results are doubtful; see the notes after them.", "electron_barrier_eV": 0.1, "hole_barrier_eV": 0.42, "hse06_band_gap_eV": 0.52, "interface_energy_J_per_m2": 0.49, "interface_energy_with_no_reservoir_J_per_m2": 0.52, "values_are": "means over the cells", "cells_without_a_result": 0, "barrier_standard_error_eV": 0.1, "barrier_standard_error_is": "from the difference between a cell's two interfaces", "chemical_potentials_against_the_elements_eV": {"In": -0.1, "Ga": -0.23, "As": -0.62, "Au": -0.21}, "cells": [{"contact_face": "(100)", "contact_strains_percent": [-3.7, -3.7], "area_angstrom2": 69.0, "formula": "As32Au20Ga48In21", "electron_barrier_eV": 0.06, "hole_barrier_eV": 0.46, "interface_energy_J_per_m2": 0.35, "rough_electron_barriers_at_the_semiconductors_upper_and_lower_faces_from_the_field_in_its_middle_eV": [0.26, -0.13], "k_mesh": [4, 4, 1], "largest_force_eV_per_angstrom": 0.039, "relaxation_settled": true, "thickest_mixed_layer_angstrom": 0.0, "contact_atoms": 52, "contact_atoms_over_3.6_angstrom_from_the_semiconductors": 35, "structure_from_the_learned_potential": {"lattice_angstrom": [[8.308, 0.0, 0.0], [0.0, 8.308, 0.0], [2.064, -2.109, 40.366]], "species": ["Au", "Au", "Au", "Au", "Ga", "Ga", "Ga", "Ga", "Ga", "Ga", "Ga", "Ga", "Au", "Au", "Au", "Au", "In", "In", "In", "In", "In", "As", "As", "As", "As", "Ga", "Ga", "Ga", "Ga", "As", "As", "As", "As", "In", "In", "In", "In", "As", "As", "As", "As", "Ga", "Ga", "Ga", "Ga", "As", "As", "As", "As", "In", "In", "In", "In", "As", "As", "As", "As", "Ga", "Ga", "Ga", "Ga", "As", "As", "As", "As", "In", "In", "In", "In", "As", "As", "As", "As", "Ga", "Ga", "Ga", "Ga", "As", "As", "As", "As", "In", "In", "In", "In", "Au", "Au", "Au", "Au", "Ga", "Ga", "Ga", "Ga", "Ga", "Ga", "Ga", "Ga", "Au", "Au", "Au", "Au", "Ga", "Ga", "Ga", "Ga", "Ga", "Ga", "Ga", "Ga", "Au", "Au", "Au", "Au", "Ga", "Ga", "Ga", "Ga", "Ga", "Ga", "Ga", "Ga"], "cartesian_positions_angstrom": [[0.016, 2.127, -15.458], [0.016, 6.188, -15.456], [4.167, 6.213, -15.443], [4.169, 2.103, -15.442], [0.019, 0.005, -13.899], [4.161, 4.158, -13.858], [4.171, 0.004, -13.866], [6.263, 6.208, -13.825], [6.265, 2.109, -13.821], [2.074, 6.202, -13.818], [2.073, 2.11, -13.819], [0.015, 4.156, -13.775], [6.259, 8.31, -12.33], [2.089, 8.31, -12.329], [6.321, 4.159, -12.184], [2.007, 4.152, -12.173], [4.168, 4.161, -10.617], [1.982, 6.462, -10.371], [1.987, 1.851, -10.367], [6.316, 6.472, -10.361], [6.32, 1.848, -10.364], [4.148, 6.26, -8.709], [4.154, 2.06, -8.708], [8.306, 6.238, -8.678], [8.309, 2.08, -8.677], [0.005, 0.005, -7.312], [8.314, 4.16, -7.316], [4.158, 0.007, -7.249], [4.162, 4.16, -7.282], [6.248, 8.308, -5.926], [6.243, 4.154, -5.935], [2.068, 0.0, -5.927], [2.078, 4.154, -5.936], [6.231, 6.231, -4.323], [6.231, 2.077, -4.323], [2.077, 6.231, -4.323], [2.077, 2.077, -4.323], [0.0, 6.231, -2.726], [8.308, 2.077, -2.726], [4.154, 6.231, -2.726], [4.154, 2.077, -2.726], [0.0, 0.0, -1.363], [8.308, 4.154, -1.363], [4.154, 0.0, -1.363], [4.154, 4.154, -1.363], [6.231, 8.308, 0.0], [6.231, 4.154, 0.0], [2.077, 0.0, 0.0], [2.077, 4.154, 0.0], [6.231, 6.231, 1.597], [6.231, 2.077, 1.597], [2.077, 6.231, 1.597], [2.077, 2.077, 1.597], [0.0, 6.231, 3.195], [8.308, 2.077, 3.195], [4.154, 6.231, 3.195], [4.154, 2.077, 3.195], [0.0, 0.0, 4.557], [8.308, 4.154, 4.557], [4.154, 0.0, 4.557], [4.154, 4.154, 4.557], [6.232, 8.303, 5.924], [6.232, 4.15, 5.923], [2.077, -0.005, 5.923], [2.077, 4.15, 5.923], [2.075, 6.226, 7.528], [6.229, 6.226, 7.528], [2.075, 2.072, 7.526], [6.229, 2.072, 7.526], [-0.002, 6.223, 9.124], [4.152, 2.069, 9.122], [-0.002, 2.069, 9.122], [4.152, 6.223, 9.125], [-0.002, 8.301, 10.495], [-0.002, 4.144, 10.495], [4.153, 4.144, 10.495], [4.153, 8.301, 10.495], [2.076, 8.302, 11.864], [6.23, 4.142, 11.866], [2.076, 4.142, 11.864], [6.23, 8.302, 11.866], [6.226, 2.069, 13.49], [6.226, 6.224, 13.479], [2.073, 2.069, 13.489], [2.073, 6.224, 13.477], [-0.002, 2.048, 15.305], [4.149, 6.202, 15.292], [4.15, 2.047, 15.306], [-0.002, 6.202, 15.291], [-0.003, 8.275, 16.836], [4.148, 8.275, 16.837], [4.148, 4.129, 16.836], [-0.003, 4.129, 16.836], [6.227, 2.045, 16.856], [6.227, 6.2, 16.838], [2.073, 2.045, 16.861], [2.073, 6.2, 16.844], [6.229, 8.264, 18.462], [2.074, 4.13, 18.468], [6.229, 4.13, 18.462], [2.074, 8.264, 18.469], [-0.004, 4.136, 20.079], [6.231, 6.197, 20.087], [-0.004, 8.267, 20.08], [6.232, 2.043, 20.056], [4.153, 4.136, 20.079], [2.076, 6.197, 20.098], [4.153, 8.267, 20.079], [2.077, 2.043, 20.067], [4.161, 2.047, 21.668], [4.158, 6.2, 21.712], [-0.006, 2.047, 21.67], [-0.005, 6.2, 21.714], [6.231, 2.05, 23.276], [4.156, 4.113, 23.299], [6.231, 6.204, 23.336], [4.157, 8.289, 23.299], [2.078, 2.05, 23.262], [0.001, 4.113, 23.302], [2.077, 6.203, 23.334], [0.001, 8.289, 23.3]]}, "structure_relaxed_in_r2scan": {"lattice_angstrom": [[8.308, 0.0, 0.0], [0.0, 8.308, 0.0], [2.063, -2.108, 40.386]], "species": ["Au", "Au", "Au", "Au", "Ga", "Ga", "Ga", "Ga", "Ga", "Ga", "Ga", "Ga", "Au", "Au", "Au", "Au", "In", "In", "In", "In", "In", "As", "As", "As", "As", "Ga", "Ga", "Ga", "Ga", "As", "As", "As", "As", "In", "In", "In", "In", "As", "As", "As", "As", "Ga", "Ga", "Ga", "Ga", "As", "As", "As", "As", "In", "In", "In", "In", "As", "As", "As", "As", "Ga", "Ga", "Ga", "Ga", "As", "As", "As", "As", "In", "In", "In", "In", "As", "As", "As", "As", "Ga", "Ga", "Ga", "Ga", "As", "As", "As", "As", "In", "In", "In", "In", "Au", "Au", "Au", "Au", "Ga", "Ga", "Ga", "Ga", "Ga", "Ga", "Ga", "Ga", "Au", "Au", "Au", "Au", "Ga", "Ga", "Ga", "Ga", "Ga", "Ga", "Ga", "Ga", "Au", "Au", "Au", "Au", "Ga", "Ga", "Ga", "Ga", "Ga", "Ga", "Ga", "Ga"], "cartesian_positions_angstrom": [[0.015, 2.107, -15.479], [0.014, 6.209, -15.478], [4.169, 6.211, -15.45], [4.169, 2.104, -15.45], [0.014, 0.004, -13.868], [4.164, 4.158, -13.846], [4.167, 0.004, -13.832], [6.261, 6.204, -13.859], [6.262, 2.114, -13.859], [2.075, 6.203, -13.859], [2.075, 2.113, -13.859], [0.011, 4.158, -13.812], [6.252, 8.313, -12.322], [2.085, 8.312, -12.32], [6.358, 4.159, -12.18], [1.969, 4.158, -12.18], [4.162, 4.16, -10.675], [1.986, 6.441, -10.393], [1.988, 1.876, -10.393], [6.323, 6.446, -10.39], [6.325, 1.874, -10.391], [4.154, 6.273, -8.713], [4.155, 2.042, -8.714], [8.31, 6.23, -8.676], [8.311, 2.086, -8.676], [0.003, 0.003, -7.322], [8.312, 4.157, -7.314], [4.157, 0.004, -7.244], [4.158, 4.157, -7.29], [6.247, 8.309, -5.923], [6.241, 4.154, -5.932], [2.066, 0.0, -5.923], [2.073, 4.154, -5.932], [6.231, 6.231, -4.323], [6.231, 2.077, -4.323], [2.077, 6.231, -4.323], [2.077, 2.077, -4.323], [0.0, 6.231, -2.726], [8.308, 2.077, -2.726], [4.154, 6.231, -2.726], [4.154, 2.077, -2.726], [0.0, 0.0, -1.363], [8.308, 4.154, -1.363], [4.154, 0.0, -1.363], [4.154, 4.154, -1.363], [6.231, 8.308, 0.0], [6.231, 4.154, 0.0], [2.077, 0.0, 0.0], [2.077, 4.154, 0.0], [6.231, 6.231, 1.597], [6.231, 2.077, 1.597], [2.077, 6.231, 1.597], [2.077, 2.077, 1.597], [0.0, 6.231, 3.195], [8.308, 2.077, 3.195], [4.154, 6.231, 3.195], [4.154, 2.077, 3.195], [0.0, 0.0, 4.557], [8.308, 4.154, 4.557], [4.154, 0.0, 4.557], [4.154, 4.154, 4.557], [6.231, 8.305, 5.926], [6.231, 4.151, 5.926], [2.077, -0.004, 5.926], [2.077, 4.151, 5.926], [2.076, 6.227, 7.539], [6.23, 6.227, 7.537], [2.076, 2.073, 7.537], [6.23, 2.073, 7.536], [-0.002, 6.224, 9.135], [4.154, 2.07, 9.134], [-0.001, 2.07, 9.134], [4.154, 6.224, 9.135], [0.001, 8.301, 10.512], [0.001, 4.145, 10.512], [4.152, 4.145, 10.512], [4.152, 8.301, 10.512], [2.076, 8.3, 11.868], [6.231, 4.139, 11.868], [2.076, 4.14, 11.869], [6.231, 8.302, 11.868], [6.229, 2.065, 13.492], [6.228, 6.22, 13.475], [2.075, 2.066, 13.49], [2.076, 6.22, 13.481], [0.002, 2.051, 15.273], [4.158, 6.206, 15.257], [4.148, 2.051, 15.274], [-0.007, 6.206, 15.256], [0.001, 8.275, 16.819], [4.149, 8.275, 16.82], [4.15, 4.134, 16.818], [0.001, 4.135, 16.818], [6.229, 2.047, 16.837], [6.229, 6.202, 16.831], [2.075, 2.048, 16.854], [2.075, 6.203, 16.818], [6.23, 8.273, 18.455], [2.076, 4.139, 18.454], [6.23, 4.128, 18.455], [2.076, 8.264, 18.455], [0.004, 4.141, 20.078], [6.23, 6.2, 20.106], [0.004, 8.265, 20.079], [6.232, 2.046, 20.066], [4.148, 4.141, 20.078], [2.076, 6.2, 20.114], [4.148, 8.265, 20.078], [2.078, 2.047, 20.076], [4.161, 2.05, 21.673], [4.159, 6.203, 21.712], [-0.006, 2.049, 21.673], [-0.006, 6.203, 21.712], [6.231, 2.049, 23.287], [4.166, 4.118, 23.289], [6.231, 6.204, 23.35], [4.167, 8.288, 23.289], [2.078, 2.05, 23.276], [-0.012, 4.118, 23.289], [2.077, 6.203, 23.338], [-0.011, 8.288, 23.289]]}}, {"contact_face": "(100)", "contact_strains_percent": [-3.7, -3.7], "area_angstrom2": 86.3, "formula": "As40Au24Ga60In25", "electron_barrier_eV": 0.13, "hole_barrier_eV": 0.39, "interface_energy_J_per_m2": 0.62, "rough_electron_barriers_at_the_semiconductors_upper_and_lower_faces_from_the_field_in_its_middle_eV": [0.2, 0.06], "k_mesh": [4, 4, 1], "largest_force_eV_per_angstrom": 0.052, "relaxation_settled": true, "thickest_mixed_layer_angstrom": 0.0, "contact_atoms": 64, "contact_atoms_over_3.6_angstrom_from_the_semiconductors": 40, "structure_from_the_learned_potential": {"lattice_angstrom": [[4.154, 8.308, 0.0], [-8.308, 4.154, 0.0], [4.025, 0.591, 39.386]], "species": ["Au", "Au", "Au", "Au", "Au", "Ga", "Ga", "Ga", "Ga", "Ga", "Ga", "Ga", "Ga", "Ga", "Ga", "Au", "Au", "Au", "Au", "Au", "In", "In", "In", "In", "In", "In", "As", "As", "As", "As", "As", "Ga", "Ga", "Ga", "Ga", "Ga", "As", "As", "As", "As", "As", "In", "In", "In", "In", "In", "As", "As", "As", "As", "As", "Ga", "Ga", "Ga", "Ga", "Ga", "As", "As", "As", "As", "As", "In", "In", "In", "In", "In", "As", "As", "As", "As", "As", "Ga", "Ga", "Ga", "Ga", "Ga", "As", "As", "As", "As", "As", "In", "In", "In", "In", "In", "As", "As", "As", "As", "As", "Ga", "Ga", "Ga", "Ga", "Ga", "As", "As", "As", "As", "As", "Ga", "In", "In", "In", "In", "Au", "Au", "Au", "Au", "Ga", "Ga", "Ga", "Ga", "Ga", "Ga", "Ga", "Ga", "Ga", "Au", "Au", "Au", "Au", "Au", "Ga", "Ga", "Ga", "Ga", "Ga", "Ga", "Ga", "Ga", "Ga", "Ga", "Au", "Au", "Au", "Au", "Au", "Ga", "Ga", "Ga", "Ga", "Ga", "Ga", "Ga", "Ga", "Ga", "Ga"], "cartesian_positions_angstrom": [[-5.401, 6.422, -15.396], [-2.859, 3.073, -15.195], [0.462, 5.635, -15.293], [3.79, 7.966, -15.087], [-1.966, 8.884, -15.044], [-1.551, 1.476, -13.653], [-7.05, 5.268, -13.668], [1.716, 3.903, -13.846], [-4.1, 4.838, -13.787], [-1.344, 4.605, -13.689], [2.274, 6.534, -13.511], [-0.294, 10.131, -13.391], [-3.506, 7.347, -13.624], [-0.662, 7.215, -13.47], [-3.238, 10.484, -13.356], [-5.727, 3.794, -12.091], [-0.009, 2.94, -12.172], [1.169, 8.338, -12.061], [-4.921, 8.708, -11.975], [-0.92, 5.529, -11.302], [-3.352, 4.295, -10.762], [-6.156, 6.309, -10.542], [2.086, 6.361, -10.299], [-2.57, 7.591, -10.542], [-2.087, 10.362, -10.124], [-1.929, 1.648, -10.186], [-0.11, 6.173, -8.838], [-4.175, 6.271, -8.722], [-4.078, 2.079, -8.605], [0.151, 2.039, -8.681], [-4.198, 10.474, -8.587], [-4.098, 4.181, -7.253], [-4.205, 8.356, -7.271], [0.031, 0.039, -7.208], [-0.004, 4.166, -7.379], [-0.019, 8.244, -7.329], [-6.182, 4.162, -5.902], [2.033, 4.153, -5.932], [2.059, 8.301, -5.924], [-2.027, 4.162, -5.927], [-2.094, 8.299, -5.947], [-2.077, 10.385, -4.323], [-6.231, 6.231, -4.323], [2.077, 6.231, -4.323], [-2.077, 2.077, -4.323], [-2.077, 6.231, -4.323], [-4.154, 2.077, -2.726], [-4.154, 6.231, -2.726], [-4.154, 10.385, -2.726], [0.0, 2.077, -2.726], [0.0, 6.231, -2.726], [-4.154, 4.154, -1.363], [-4.154, 8.308, -1.363], [0.0, 0.0, -1.363], [0.0, 4.154, -1.363], [0.0, 8.308, -1.363], [-6.231, 4.154, 0.0], [2.077, 4.154, 0.0], [2.077, 8.308, 0.0], [-2.077, 4.154, 0.0], [-2.077, 8.308, 0.0], [-2.077, 10.385, 1.597], [-6.231, 6.231, 1.597], [2.077, 6.231, 1.597], [-2.077, 2.077, 1.597], [-2.077, 6.231, 1.597], [-4.154, 2.077, 3.195], [-4.154, 6.231, 3.195], [-4.154, 10.385, 3.195], [0.0, 2.077, 3.195], [0.0, 6.231, 3.195], [-4.154, 4.154, 4.557], [-4.154, 8.308, 4.557], [0.0, 0.0, 4.557], [0.0, 4.154, 4.557], [0.0, 8.308, 4.557], [-6.231, 4.141, 5.927], [2.08, 4.159, 5.928], [2.078, 8.29, 5.932], [-2.079, 4.149, 5.914], [-2.077, 8.316, 5.928], [-2.077, 6.227, 7.507], [-6.23, 6.227, 7.512], [-2.095, 2.073, 7.51], [-2.082, 10.384, 7.547], [2.085, 6.22, 7.554], [-0.008, 2.115, 9.092], [-4.149, 6.181, 9.109], [-0.024, 6.23, 9.128], [0.01, 10.375, 9.142], [-4.146, 10.37, 9.162], [-0.012, 0.064, 10.453], [-4.117, 8.222, 10.483], [-0.019, 8.297, 10.501], [-0.042, 4.161, 10.5], [-4.132, 4.134, 10.52], [2.083, 4.197, 11.829], [-6.26, 4.145, 11.83], [2.075, 8.247, 11.865], [-2.064, 8.281, 11.925], [-2.073, 4.114, 11.935], [2.644, 6.208, 13.124], [-2.922, 10.405, 13.321], [-6.203, 6.239, 13.387], [-2.305, 1.988, 13.529], [-1.703, 6.197, 13.548], [0.81, 6.051, 14.972], [-0.672, 10.216, 14.966], [-4.033, 7.107, 14.97], [-0.04, 1.347, 15.162], [-0.411, 3.864, 15.572], [2.945, 7.544, 15.999], [-6.637, 3.447, 16.049], [-5.444, 8.959, 16.091], [-2.47, 8.728, 16.211], [0.299, 8.219, 16.229], [-2.914, 2.939, 16.263], [-2.552, 5.502, 16.286], [-6.042, 6.112, 16.25], [-4.664, 4.447, 17.626], [-3.879, 10.311, 17.759], [1.13, 3.724, 17.724], [-2.026, 1.076, 17.742], [-1.284, 7.011, 17.887], [-5.514, 9.071, 19.38], [3.285, 7.81, 19.428], [0.395, 8.232, 19.4], [-3.36, 2.817, 19.247], [-6.314, 3.266, 19.307], [-5.885, 6.152, 19.287], [-0.473, 2.42, 19.306], [-0.077, 5.29, 19.404], [-2.989, 5.672, 19.339], [-2.592, 8.705, 19.402], [-7.499, 4.967, 20.961], [-1.771, 3.986, 20.97], [-4.248, 7.345, 20.928], [1.592, 6.583, 21.017], [-0.831, 9.96, 20.922], [3.262, 7.893, 22.558], [-0.495, 2.392, 22.627], [-3.371, 2.789, 22.688], [-3.056, 5.653, 22.546], [-5.868, 6.132, 22.637], [-5.466, 9.038, 22.537], [-0.101, 5.286, 22.521], [0.385, 8.298, 22.594], [-2.583, 8.708, 22.442], [-6.255, 3.277, 22.544]]}, "structure_relaxed_in_r2scan": {"lattice_angstrom": [[4.154, 8.308, 0.0], [-8.308, 4.154, 0.0], [4.035, 0.573, 39.378]], "species": ["Au", "Au", "Au", "Au", "Au", "Ga", "Ga", "Ga", "Ga", "Ga", "Ga", "Ga", "Ga", "Ga", "Ga", "Au", "Au", "Au", "Au", "Au", "In", "In", "In", "In", "In", "In", "As", "As", "As", "As", "As", "Ga", "Ga", "Ga", "Ga", "Ga", "As", "As", "As", "As", "As", "In", "In", "In", "In", "In", "As", "As", "As", "As", "As", "Ga", "Ga", "Ga", "Ga", "Ga", "As", "As", "As", "As", "As", "In", "In", "In", "In", "In", "As", "As", "As", "As", "As", "Ga", "Ga", "Ga", "Ga", "Ga", "As", "As", "As", "As", "As", "In", "In", "In", "In", "In", "As", "As", "As", "As", "As", "Ga", "Ga", "Ga", "Ga", "Ga", "As", "As", "As", "As", "As", "Ga", "In", "In", "In", "In", "Au", "Au", "Au", "Au", "Ga", "Ga", "Ga", "Ga", "Ga", "Ga", "Ga", "Ga", "Ga", "Au", "Au", "Au", "Au", "Au", "Ga", "Ga", "Ga", "Ga", "Ga", "Ga", "Ga", "Ga", "Ga", "Ga", "Au", "Au", "Au", "Au", "Au", "Ga", "Ga", "Ga", "Ga", "Ga", "Ga", "Ga", "Ga", "Ga", "Ga"], "cartesian_positions_angstrom": [[-5.451, 6.45, -15.379], [-2.817, 3.069, -15.198], [0.469, 5.616, -15.312], [3.776, 7.966, -15.068], [-2.027, 8.901, -15.072], [-1.609, 1.434, -13.611], [-7.083, 5.3, -13.639], [1.649, 3.891, -13.78], [-4.095, 4.847, -13.827], [-1.343, 4.621, -13.695], [2.286, 6.508, -13.502], [-0.331, 10.13, -13.439], [-3.53, 7.34, -13.605], [-0.706, 7.226, -13.566], [-3.241, 10.478, -13.321], [-5.692, 3.816, -12.1], [-0.118, 2.943, -12.117], [1.053, 8.298, -12.047], [-4.943, 8.687, -11.941], [-0.85, 5.661, -11.337], [-3.245, 4.277, -10.824], [-6.12, 6.276, -10.577], [2.115, 6.416, -10.272], [-2.566, 7.631, -10.544], [-2.047, 10.408, -10.115], [-1.974, 1.586, -10.18], [-0.097, 6.184, -8.812], [-4.148, 6.25, -8.732], [-4.077, 2.052, -8.552], [0.15, 2.034, -8.714], [-4.164, 10.455, -8.566], [-4.084, 4.173, -7.253], [-4.197, 8.325, -7.266], [0.034, 0.04, -7.223], [-0.004, 4.151, -7.396], [-0.021, 8.231, -7.308], [-6.18, 4.164, -5.908], [2.032, 4.151, -5.937], [2.066, 8.303, -5.921], [-2.016, 4.157, -5.922], [-2.097, 8.299, -5.932], [-2.077, 10.385, -4.323], [-6.231, 6.231, -4.323], [2.077, 6.231, -4.323], [-2.077, 2.077, -4.323], [-2.077, 6.231, -4.323], [-4.154, 2.077, -2.726], [-4.154, 6.231, -2.726], [-4.154, 10.385, -2.726], [0.0, 2.077, -2.726], [0.0, 6.231, -2.726], [-4.154, 4.154, -1.363], [-4.154, 8.308, -1.363], [0.0, 0.0, -1.363], [0.0, 4.154, -1.363], [0.0, 8.308, -1.363], [-6.231, 4.154, 0.0], [2.077, 4.154, 0.0], [2.077, 8.308, 0.0], [-2.077, 4.154, 0.0], [-2.077, 8.308, 0.0], [-2.077, 10.385, 1.597], [-6.231, 6.231, 1.597], [2.077, 6.231, 1.597], [-2.077, 2.077, 1.597], [-2.077, 6.231, 1.597], [-4.154, 2.077, 3.195], [-4.154, 6.231, 3.195], [-4.154, 10.385, 3.195], [0.0, 2.077, 3.195], [0.0, 6.231, 3.195], [-4.154, 4.154, 4.557], [-4.154, 8.308, 4.557], [0.0, 0.0, 4.557], [0.0, 4.154, 4.557], [0.0, 8.308, 4.557], [-6.232, 4.142, 5.921], [2.08, 4.159, 5.92], [2.079, 8.292, 5.928], [-2.078, 4.153, 5.908], [-2.076, 8.318, 5.923], [-2.073, 6.229, 7.505], [-6.233, 6.227, 7.505], [-2.089, 2.078, 7.506], [-2.077, 10.386, 7.549], [2.092, 6.218, 7.551], [-0.007, 2.122, 9.09], [-4.153, 6.182, 9.093], [-0.013, 6.226, 9.118], [0.017, 10.378, 9.137], [-4.143, 10.378, 9.164], [-0.005, 0.073, 10.458], [-4.119, 8.226, 10.472], [-0.001, 8.293, 10.493], [-0.038, 4.166, 10.504], [-4.128, 4.142, 10.51], [2.087, 4.225, 11.826], [-6.238, 4.154, 11.823], [2.078, 8.254, 11.857], [-2.052, 8.279, 11.876], [-2.08, 4.13, 11.927], [2.679, 6.229, 13.168], [-2.902, 10.387, 13.299], [-6.225, 6.26, 13.382], [-2.265, 2.001, 13.536], [-1.718, 6.224, 13.561], [0.787, 6.052, 14.949], [-0.684, 10.254, 14.978], [-4.046, 7.143, 14.962], [-0.027, 1.369, 15.123], [-0.418, 3.879, 15.61], [2.921, 7.571, 15.984], [-6.69, 3.479, 16.022], [-5.48, 8.988, 16.069], [-2.453, 8.712, 16.229], [0.273, 8.219, 16.23], [-2.879, 2.939, 16.237], [-2.585, 5.502, 16.265], [-6.041, 6.12, 16.258], [-4.662, 4.43, 17.616], [-3.907, 10.316, 17.732], [1.126, 3.722, 17.743], [-2.081, 1.062, 17.776], [-1.303, 6.993, 17.904], [-5.502, 9.048, 19.414], [3.27, 7.792, 19.441], [0.386, 8.207, 19.455], [-3.368, 2.823, 19.27], [-6.338, 3.282, 19.289], [-5.871, 6.146, 19.304], [-0.492, 2.419, 19.32], [-0.087, 5.29, 19.44], [-2.977, 5.614, 19.347], [-2.621, 8.724, 19.399], [-7.519, 4.973, 20.945], [-1.76, 3.969, 20.985], [-4.192, 7.301, 20.908], [1.595, 6.552, 21.056], [-0.871, 9.979, 20.882], [3.262, 7.9, 22.556], [-0.49, 2.392, 22.647], [-3.397, 2.773, 22.653], [-3.062, 5.612, 22.558], [-5.844, 6.118, 22.604], [-5.435, 8.988, 22.511], [-0.109, 5.268, 22.544], [0.353, 8.298, 22.562], [-2.574, 8.71, 22.413], [-6.265, 3.285, 22.527]]}}], "notes_on_the_results": {"notes": ["at electron barriers under 0.17 eV the Fermi level is inside r²SCAN's own conduction band, whose electrons may hold the barrier up", "along (001) this ordered alloy is a stack of pure planes, and the search tried only three of each face's four endings, so which parent compound's layer meets the contact, and a surplus of up to a plane, may come from that limit or from only a slight preference", "the calculated gap is 0.2 to 0.4 eV narrower than the measured one"]}, "run_times": ["structure search with the learned potential PET-MAD, 3 runs (121 to 186 atoms): 574 to 724 s each on 16 vCPUs (AMD EPYC).", "r²SCAN relaxation in our DFT code, 2 runs (121 to 149 atoms): 152 to 270 s each on 16 vCPUs (AMD EPYC, Intel Xeon).", "r²SCAN single point in our DFT code (121 atoms): 1,114 s on 16 vCPUs (AMD EPYC).", "r²SCAN single point in our DFT code (149 atoms): 189 s on 60 vCPUs (Intel Xeon)."]}